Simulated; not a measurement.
{"formula": "Ba10MgMn6O24F2", "space_group": "P1", "property": "refractive index and optical absorption", "method": {"name": "r²SCAN+U by independent particles, moved to HSE06's gap, without excitons, local fields, phonons or spin–orbit coupling", "program": "dft", "known_error": "We have no test on magnets, and in our tests on 54 other crystals with direct gaps over 1.2 eV, it missed the refractive index measured below the gap by 3% on average."}, "notes": ["In a magnet one shift for all transitions is crude, and those within an ion's own shell, which colour many such crystals, are missing.", "The onsets share the error of HSE06's gap. In our tests on 44 magnetic insulators of 3d metals, HSE06 missed the measured gap, mostly an edge of absorption, by 0.7 eV on average, and was usually too wide.", "Coordinates of k are in the reciprocal axes of the conventional cell.", "The remaining notes are on the crystal's structure and ground state.", "In our tests on oxides, the gap in r²SCAN with a U missed measured ones by 0.5 eV on average, and was about as often too wide as too narrow.", "r²SCAN+U can choose the wrong magnetic order, or give one to a crystal that really has none."], "caution": "The crystal's structure or ground state is in some doubt; see the notes after the results.", "structure": {"cell": {"a": 8.08, "b": 10.256, "c": 10.353, "alpha": 119.39, "beta": 89.52, "gamma": 92.46}, "sites": [["Ba", "1a", 0, 0, 0], ["Ba", "1a", -0.0071, 0.7168, 0.5018], ["Ba", "1a", 0.221, 0.3287, 0.4366], ["Ba", "1a", 0.2506, 0.6614, 0.0786], ["Ba", "1a", 0.4731, 0.2427, 0.9897], ["Ba", "1a", 0.5045, 0.7487, 0.7661], ["Ba", "1a", 0.5496, 0.9598, 0.4832], ["Ba", "1a", 0.7067, 0.3347, 0.4176], ["Ba", "1a", 0.7589, 0.6631, 0.0957], ["Ba", "1a", 0.8794, 0.2386, 0.7757], ["Mg", "1a", 0.1915, 0.0689, 0.6159], ["Mn", "1a", -0.0118, 0.6177, 0.7835], ["Mn", "1a", 0.0237, 0.9576, 0.36], ["Mn", "1a", 0.4789, 0.5899, 0.3818], ["Mn", "1a", 0.4887, 0.3478, 0.7188], ["Mn", "1a", 0.4909, 0.0161, 0.1475], ["Mn", "1a", 0.9823, 0.3858, 0.1352], ["O", "1a", -0.0245, 0.5072, 0.5972], ["O", "1a", -0.0097, 0.5205, 0.8773], ["O", "1a", 0.0181, 0.8758, 0.1648], ["O", "1a", 0.0302, 0.5714, 0.2163], ["O", "1a", 0.0497, 0.1481, 0.5205], ["O", "1a", 0.1136, 0.2878, -0.002], ["O", "1a", 0.16, 0.7316, 0.8328], ["O", "1a", 0.1917, 0.8912, 0.4176], ["O", "1a", 0.3342, 0.0401, 0.054], ["O", "1a", 0.3283, 0.6663, 0.5076], ["O", "1a", 0.3809, 0.1818, 0.7152], ["O", "1a", 0.4551, 0.4601, 0.6354], ["O", "1a", 0.4513, 0.4011, 0.2903], ["O", "1a", 0.4567, 0.1043, 0.3325], ["O", "1a", 0.5175, 0.4608, 0.9081], ["O", "1a", 0.4911, 0.6595, 0.2642], ["O", "1a", 0.5121, 0.8292, 0.0775], ["O", "1a", 0.6643, 0.0938, 0.118], ["O", "1a", 0.6579, 0.6333, 0.483], ["O", "1a", 0.6599, 0.2532, 0.6175], ["O", "1a", 0.7923, 0.3633, 0.0569], ["O", "1a", 0.8262, 0.7322, 0.8427], ["O", "1a", 0.8424, 0.8766, 0.3889], ["O", "1a", 0.9823, 0.3197, 0.2564], ["F", "1a", 0.0593, 0.9968, 0.7236], ["F", "1a", 0.6493, 0.0101, 0.7573]], "relaxed_in": "r²SCAN+U (U = 1.7 eV on Mn)", "starting_structure": "a calculated one from the Materials Project"}, "values": {"refractive_index_at_long_wavelengths": 1.89, "electronic_permittivity": 3.58, "refractive_index_at_589_nm": 1.95, "refractive_index_at_589_nm_by_polarisation": {"nearly perpendicular to the bc plane": 1.93, "at 11° from b": 1.94, "nearly perpendicular to the ab plane": 1.97}, "birefringence_at_long_wavelengths": 0.04, "birefringence_at_589_nm": 0.047, "abbe_number": null, "onset_of_direct_absorption_at_1_per_μm_eV": 3.06, "onset_above_band_gap_eV": 0.34, "onset_of_direct_absorption_at_10_per_μm_eV": 3.71, "direct_absorption_at_589_nm_per_μm": 0, "efficiency_of_an_ideal_solar_cell_0.5_μm_thick_by_direct_absorption_percent": 4.1}, "ground_state": {"method": "r²SCAN+U", "program": "dft", "energy_above_hull_meV_per_atom": 106, "magnetic_order": "ferromagnetic", "kind_of_order_is_decided_in_this_method": false}, "notes_on_the_results": {"notes": ["Every transition is moved up by 1.36 eV, which makes the least direct gap 2.73 eV, as in HSE06. That is also its band gap, to within 0.02 eV.", "The transition across r²SCAN+U's least direct gap, at the zone-boundary point k = (0.5, 0, −0.5), is forbidden or nearly so: its Kane energy 2|p|²/m is under 0.01 eV. The first transition at that point whose mean Kane energy is 1 eV or more lies 2.95 eV higher.", "Direct absorption that is under 1 per μm, but can still matter in a thick piece, begins at the least direct gap of 2.73 eV.", "Some polarisation reaches 1 per μm at 2.96 eV, and at 3.40 eV all of them do, a spread of 0.43 eV. The first polarisation lies at 50° from a and the last at 15° from a, 53° apart. In between, the strongest absorption falls back to 0.97 per μm, at 3.15 eV.", "Up to 10 eV, the mean ε₂, smoothed by 0.1 eV, has peaks of 1.2 at 3.9 eV, 3.5 at 6.7 eV, 4.3 at 7.5 eV and 4.1 at 8.5 eV.", "The mean index rises by 0.0504 from 656 to 486 nm, for an Abbe number of 18.8, which doesn't count, since the crystal absorbs at or near those wavelengths.", "Sunlight (AM1.5G) offers 3.8 mA/cm² above the band gap of 2.72 eV, of which a film 500 nm thick on a mirror, with no reflection at its front, absorbs 1.9. With only the radiative loss of a perfect absorber with that gap, a film's efficiency would be 4.1%.", "The remaining notes are on the crystal's structure and ground state.", "The magnetic order is undecided, since the lowest states are too close to rank with confidence."]}, "run_times": {"this_property": ["HSE06 single point with band energies (43 atoms, 12 k-points, bands at 5 k-points, spin-polarised): 4.0 min on 32 vCPUs (Intel Xeon).", "r²SCAN+U single point with independent-particle optics (43 atoms, 64 k-points, 415 bands, k·p interpolation between the k-points, spin-polarised): 9.2 min on 16 vCPUs (AMD EPYC).", "r²SCAN+U single point with independent-particle optics (43 atoms, 64 k-points, 1 k-point for the optics, 138 empty bands, spin-polarised): 11 min on 16 vCPUs (AMD EPYC).", "Together these used 7.6 vCPU-hours."]}}